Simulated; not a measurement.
{"reaction": "[Fe(NH₃)₅(H₂O)]³⁺ + e⁻ ⇌ [Fe(NH₃)₅(H₂O)]²⁺", "what": "Reduction of Fe(III) with 5 × ammonia, at a net charge of +3, to Fe(II), with no proton", "ligand": {"name": "ammonia", "as_a_neutral_molecule": "NH₃", "SMILES_without_its_movable_protons,_and_with_its_donors_numbered": "[NH3:1]"}, "about": "An equilibrium in water at 25 °C and infinite dilution, of the sort that decides what wet etches, cleans and polishes dissolve and keep in solution. A complex here has one central atom, and is given in its lowest form found, with whatever number of bound waters that has. Ions and ligands are crossed to fill series, so many of these species would really precipitate, polymerise or react further, or form too slowly to be seen, and none of that is considered.", "series": ["Reduction of M(III) with 5 × ammonia, at a net charge of +3, to M(II), with no proton", "Reduction of Fe(III) with 5 × L, at a net charge of +3, to Fe(II), with no proton", "Reduction of Fe(III) with n × ammonia, at a net charge of +3, to Fe(II), with no proton", "Reduction of Fe(III) with 5 × ammonia, at a net charge of q, to Fe(II), with no proton"], "method": {"solvent": "There are two models of the water, both inside a continuum. The fuller one gives each solute 12 explicit outer waters, beyond any that are bound to its centre. The other has no outer waters. The continuum has no hydrogen bonds, and hydrates small or highly charged ions too weakly, so without outer waters a reaction that neutralises charge is often too favourable by many powers of ten.", "structures": "The learned potential OrbMol-v2, with a cheap continuum and corrections from DFT, searched the number of bound waters, the donors, the protons' places, the shape and the conformation. The lowest forms were then relaxed in B3LYP-D4 by PySCF, in C-PCM water with SMD's radii, with def2-SVP on H to F, def2-TZVP on heavier atoms (less the main groups' f functions), and diffuse functions on N, chalcogens and halogens. They were ranked by their free energy in ωB97M-V, the main method, less 8 kJ/mol for each bound water, which is our estimate of its gain from outer waters. The lowest was given outer waters, as were any close second and any likely form with one or two more bound waters, which may last only among outer ones. The lowest of those was then taken, by that method and the potential's vibrations, or by DFT's own where those were in doubt. It's used in every method. The model with no outer waters uses the form from which that cluster was begun, which needn't be its own lowest. Except under its clusters, a species is described below as it is with no outer waters.", "outer_waters": "The learned potential searched about 250 arrangements of the outer waters on that form, and B3LYP-D4 relaxed the whole of the likeliest cluster in which the solute keeps its protons and ligands. Its vibrations are from one-sided differences of DFT's forces, less the potential's estimate of their anharmonic error. A solute X has the chemical potential of X(H₂O)₁₂, less that of (H₂O)₁₂ at a twelfth of the liquid's concentration. One minimum so stands for the liquid's many arrangements. Bound waters may come off as it relaxes, which leaves more than 12 outer ones, and those further ones are subtracted at water's own chemical potential. The solute's conformation isn't searched again among the waters, so it may keep an inner hydrogen bond that they would really open. A free ligand, or an ion with only water's ligands, usually has the mean of two or three independent searches. Any CCSD(T) value with outer waters is ωB97M-V's, plus what CCSD(T) changes in the reaction without them, in which each proton is for this counted as H₃O⁺ less H₂O. There is none if a species has another form among the waters.", "free_energies": "All methods share the terms for nuclear motion: a rigid rotor with B3LYP-D4's unscaled harmonic vibrations, from differences of its forces, with Grimme's free-rotor entropy for modes under about 100 cm⁻¹. Small imaginary wavenumbers, which waters' nearly free turns often give, count as real. The terms include the spin's multiplicity and the symmetry number, which for a complex and its clusters is that of its donors on the nearest ideal polyhedron, halved if it's chiral and its ligand isn't. A linear complex has the whole molecule's, if that is larger. Other forms, conformers and orbital degeneracy aren't counted. Solutes are at 1 mol/L, and water is the pure liquid.", "stand_ins": "So it searched again, with a closed-shell element standing in for the centre, for the forms of [Fe(NH₃)₅(H₂O)]³⁺. DFT relaxed both results with the real element, and the second was taken if it was clearly lower or a new form.", "energies": "Final energies are single points by PySCF, in the def2-TZVPD basis with density fitting, in SMD's continuum of water at 25 °C, with SMD18's radii for Br and I and at least 2 Å for each metal. Elements past Kr have def2's scalar-relativistic core potentials, and there is no other relativity, no spin–orbit coupling and no counterpoise correction. The second continuum is C-PCM, with 1.2 times the van der Waals radii (1.32 Å for H, and at least 2.4 Å for metals) and no surface tensions. The values in a vacuum are on the same structures. There most ions with two or more negative charges don't bind their last electrons, which only the basis holds in. Open shells are unrestricted. Several fillings of the centre's open shell were tried where its levels lie close. ", "water": "With outer waters, a water molecule's chemical potential is the step from (H₂O)₁₂ to (H₂O)₁₃, by the means of about 16 searches of each. Without them, it's that of one molecule in the continuum, at 55.34 mol/L.", "protons": "With outer waters, the proton's chemical potential is calculated, as the step from (H₂O)₁₂ to H⁺(H₂O)₁₂. Without them it isn't calculated: its hydration free energy is −1112.5 kJ/mol, which Tissandier and colleagues derived from measurements (as given by Kelly, Cramer and Truhlar, J. Phys. Chem. B 111, 408).", "electrons": "The electron is at the standard hydrogen electrode, with H₂ gas at 1 bar calculated in the same method.", "properties": "Charges, spins and Wiberg's bond orders are of ωB97M-V's orbitals in SMD, in intrinsic atomic orbitals that are built on the free atoms' Hartree–Fock orbitals. The frontier levels are that calculation's too, where the lowest empty one is often a diffuse state, and the dipole is about the centre of mass.", "tests": "Of 464 species that were searched again with twice the starts, 13 came out over 14 kJ/mol lower with outer waters, which is 2.5 powers of ten in a constant, and 13 as much higher. The largest fall was 25 kJ/mol. Of 925 searches of outer waters on ions that had several, 1 ended over 25 kJ/mol above their middle one, or the lower of two. Such a stray is left out, but wouldn't be noticed in a complex with a ligand, which nearly always has only one. In 189 reactions with no outer waters, ωB97M-V/def2-QZVPPD was 2.9 kJ/mol from the main method on average (4.2% of their free energies' mean size). In 189 reactions with no outer waters, ωB97M-V by Psi4 was 0.9 kJ/mol from the main method on average (1.3% of their free energies' mean size).", "runs": "The runs below include those on rival forms, whose warnings needn't apply to the forms that are used."}, "results": [{"model": "with 12 outer waters", "equation": "[Fe(NH₃)₅(H₂O)]³⁺ + e⁻ ⇌ [Fe(NH₃)₅(H₂O)]²⁺", "known_error": "Against 76 potentials that were measured, or follow from measured constants, ωB97M-V's values with 12 outer waters were 0.20 V off on average (34% of their mean size), with a mean error of +0.12. The other methods' average misses were: PBE0-D3(BJ) 0.19, r²SCAN-D4 0.31, CCSD(T) 0.08 (on 12). Between like-charged cases that differ only in the ion or the ligand, the 104 changes were off by 35% of their measured mean size, and 96% of the 83 of 0.2 V or more had the right sign. Within one oxidation state, the 46 changes were off by 14% of their measured mean size, and 100% of the 35 of 0.2 V or more had the right sign. The check of ωB97M-V, whose marks were 0.3 V, 50% and 85%, was passed. For the 11 with this case's charges, the mean error was +0.10, with a standard deviation of 0.11. For the 5 with this ion, the mean error was +0.23, with a standard deviation of 0.18. For the 5 with this ligand, the mean error was +0.09, with a standard deviation of 0.03.", "scatter": "Independent searches of one solute's outer waters scatter by about 6 kJ/mol, which here is a standard deviation of about 0.08 in the value.", "standard potential against the hydrogen electrode, in V": {"ωB97M-V": 0.84, "PBE0-D3(BJ)": 1.02, "r²SCAN-D4": 0.2}, "agreement": "The 3 methods agree in sign, and span 0.82, or 98% of ωB97M-V's value. They share the structures and the model of the water, whose errors aren't in that spread."}, {"model": "with no outer waters", "equation": "[Fe(NH₃)₅(H₂O)]³⁺ + e⁻ ⇌ [Fe(NH₃)₅(H₂O)]²⁺", "known_error": "Against 76 potentials that were measured, or follow from measured constants, ωB97M-V's values with no outer waters were 0.47 V off on average (83% of their mean size), with a mean error of +0.43. The other methods' average misses were: PBE0-D3(BJ) 0.36, r²SCAN-D4 0.27, LC-ωPBE-D3(BJ) 0.44, CCSD(T) 0.29 (on 12). Between like-charged cases that differ only in the ion or the ligand, the 104 changes were off by 29% of their measured mean size, and 99% of the 83 of 0.2 V or more had the right sign. Within one oxidation state, the 46 changes were off by 18% of their measured mean size, and 100% of the 35 of 0.2 V or more had the right sign. The check of ωB97M-V, whose marks were 0.3 V, 50% and 85%, was missed. For the 11 with this case's charges, the mean error was +0.71, with a standard deviation of 0.29. For the 5 with this ion, the mean error was +0.36, with a standard deviation of 0.45. For the 5 with this ligand, the mean error was +0.44, with a standard deviation of 0.12.", "standard potential against the hydrogen electrode, in V": {"ωB97M-V": 1.27, "PBE0-D3(BJ)": 1.23, "r²SCAN-D4": 0.48, "LC-ωPBE-D3(BJ)": 1.02}, "agreement": "The 4 methods agree in sign, and span 0.79, or 62% of ωB97M-V's value. They share the structures and the model of the water, whose errors aren't in that spread.", "in_another_continuum": {"ωB97M-V in C-PCM": 1.58}}], "free_energy's_parts_kJ_per_mol, with H₂ as the reductant": {"ωB97M-V energy in a vacuum": -12.8, "ωB97M-V SMD solvation": 1069.3, "the protons' cited hydration": -1112.5, "B3LYP-D4 nuclear motion, with spin and symmetry": -66.4, "total with no outer waters": -122.4, "ωB97M-V change to the model with outer waters": 41.6, "total with 12 outer waters": -80.8}, "species": [{"species": "[Fe(NH₃)₅(H₂O)]³⁺", "spin": "doublet", "spins_tried": ["sextet", "doublet"], "ωB97M-V_⟨S²⟩": 0.774, "coordination_number": 6, "shape": "octahedral", "opposite_each_other": ["H₂O and NH₃", "NH₃ and NH₃", "NH₃ and NH₃"], "bonds_to_the_centre": [{"donor": "NH₃", "B3LYP-D4_lengths_Å": [1.979, 2.002, 2.004, 2.005, 2.008], "ωB97M-V_bond_orders": [0.46, 0.4, 0.4, 0.4, 0.39]}, {"donor": "H₂O", "B3LYP-D4_lengths_Å": [1.983], "ωB97M-V_bond_orders": [0.29]}], "ωB97M-V_charges_e": {"Fe": 1.4, "NH₃, on average": 0.28, "H₂O": 0.19}, "ωB97M-V_spin_on_the_centre": 1.09, "most_positive_proton": {"on": "O", "ωB97M-V_charge_e": 0.451, "B3LYP-D4_bond_length_Å": 0.973}, "ωB97M-V_levels_eV": {"highest filled": -11.533, "lowest empty": -0.816}, "ωB97M-V_dipole_D": 1.46, "ωB97M-V_SMD_solvation_energy_kJ_per_mol": -1857.4, "B3LYP-D4_zero_point_energy_kJ_per_mol": 589.6, "symmetry_number": 4, "searched": {"relaxations by the learned potential": 1320, "constitutions ranked by DFT": 22, "forms that DFT began to relax": 32}, "other_forms": [{"form": "[Fe(NH₃)₅(H₂O)]³⁺", "spin": "sextet", "shape": "octahedral", "donors": {"NH₃": 5, "H₂O": 1}, "free_energy_above_it_with_no_outer_waters_kJ_per_mol": {"ωB97M-V": -6.8, "PBE0-D3(BJ)": -35.4, "r²SCAN-D4": 1.2, "LC-ωPBE-D3(BJ)": 7.3}}], "B3LYP-D4_harmonic_wavenumbers_cm⁻¹": "36 67 76 85 106 166 190 203 238 248 256 268 274 291 304 372 422 434 463 477 483 490 694 706 721 739 761 781 787 791 801 805 829 1301 1310 1322 1327 1350 1578 1581 1582 1584 1586 1590 1592 1595 1602 1604 1623 3431 3434 3435 3435 3439 3534 3535 3536 3536 3537 3539 3541 3541 3545 3547 3723 3799", "B3LYP-D4_atoms_Å": "Fe 0.000 0.000 0.000; N 0.397 -1.046 1.660; H -0.244 -0.854 2.436; H 1.345 -0.856 2.001; H 0.350 -2.057 1.492; N -0.935 1.407 1.078; H -0.842 1.288 2.092; H -0.532 2.324 0.860; H -1.939 1.478 0.882; N -0.408 0.989 -1.696; H -0.567 0.365 -2.494; H -1.238 1.587 -1.627; H 0.374 1.600 -1.953; N 1.015 -1.319 -1.124; H 0.413 -1.914 -1.702; H 1.602 -1.950 -0.569; H 1.648 -0.839 -1.774; N -1.712 -0.977 -0.179; H -2.347 -0.546 -0.859; H -1.575 -1.945 -0.486; H -2.221 -1.022 0.710; O 1.662 1.063 0.201; H 2.424 0.906 -0.382; H 2.020 1.235 1.089", "forms_compared_with_outer_waters": {"about": "Each is from its own search, and as DFT left it. Their free energies are by ωB97M-V and the learned potential's vibrations, and are unsure by about 10 kJ/mol. ", "forms": [{"form": "[Fe(NH₃)₅(H₂O)]³⁺", "spin": "doublet", "shape": "octahedral", "donors": {"NH₃": 5, "H₂O": 1}, "free_energy_kJ_per_mol": 0}, {"form": "[Fe(NH₃)₅(H₂O)]³⁺", "spin": "sextet", "shape": "octahedral", "donors": {"NH₃": 5, "H₂O": 1}, "free_energy_kJ_per_mol": 29}]}, "its_clusters_with_outer_waters": [{"hydrogen_bonds_given_to_the_outer_waters": 10, "hydrogen_bonds_taken_from_them": 0, "ωB97M-V_charge_on_them_e": 0.46, "B3LYP-D4_bonds_to_the_centre_Å": {"NH₃": [1.983, 2.003, 2.004, 2.007, 2.007], "H₂O": [1.964]}, "ωB97M-V_chemical_potential_less_that_with_no_outer_waters_kJ_per_mol": -21.9}], "the_first_cluster's_B3LYP-D4_atoms_Å": "Fe 0.000 0.000 0.000; N -0.197 -1.189 1.605; H -1.029 -0.988 2.171; H 0.616 -1.110 2.221; H -0.263 -2.174 1.335; N -0.834 1.519 1.012; H -0.823 1.375 2.026; H -0.308 2.380 0.838; H -1.801 1.716 0.755; N 0.186 1.146 -1.634; H 0.106 0.595 -2.501; H -0.514 1.891 -1.680; H 1.104 1.598 -1.642; N 0.899 -1.490 -0.990; H 0.856 -1.362 -2.007; H 0.441 -2.388 -0.790; H 1.888 -1.576 -0.732; N -1.769 -0.563 -0.697; H -2.425 0.227 -0.791; H -1.695 -1.003 -1.618; H -2.235 -1.249 -0.088; O 1.721 0.667 0.670; H 2.538 0.165 0.407; H 1.759 0.823 1.660; O -2.854 -0.715 3.034; H -3.353 -1.021 3.807; H -3.374 0.055 2.668; O -1.566 -3.017 -3.001; H -2.530 -2.976 -3.097; H -1.409 -3.312 -2.072; O 3.785 -0.833 -0.137; H 4.336 -1.197 0.575; H 4.409 -0.410 -0.748; O -3.702 1.691 -0.673; H -3.214 2.507 -0.942; H -4.498 1.666 -1.224; O -3.102 -2.662 1.074; H -4.035 -2.778 0.842; H -3.084 -2.011 1.816; O -2.196 3.903 -1.288; H -1.475 4.014 -0.648; H -1.756 3.877 -2.152; O -0.116 -0.837 -3.829; H -0.652 -1.637 -3.608; H 0.406 -1.076 -4.608; O -1.031 -3.760 -0.386; H -0.937 -4.713 -0.240; H -1.787 -3.476 0.178; O -0.942 1.124 4.174; H -1.451 1.950 4.022; H -1.553 0.411 3.891; O 1.670 1.012 3.301; H 2.122 1.802 3.634; H 0.740 1.079 3.635; O -4.150 1.442 2.081; H -4.046 1.558 1.109; H -3.631 2.168 2.488; O -2.516 3.324 3.418; H -2.952 3.878 4.085; H -2.045 3.949 2.843"}, {"species": "[Fe(NH₃)₅(H₂O)]²⁺", "spin": "quintet", "spins_tried": ["quintet", "singlet"], "ωB97M-V_⟨S²⟩": 6.007, "coordination_number": 6, "shape": "octahedral", "opposite_each_other": ["H₂O and NH₃", "NH₃ and NH₃", "NH₃ and NH₃"], "bonds_to_the_centre": [{"donor": "NH₃", "B3LYP-D4_lengths_Å": [2.217, 2.219, 2.219, 2.22, 2.229], "ωB97M-V_bond_orders": [0.19, 0.19, 0.19, 0.19, 0.18]}, {"donor": "H₂O", "B3LYP-D4_lengths_Å": [2.297], "ωB97M-V_bond_orders": [0.11]}], "ωB97M-V_charges_e": {"Fe": 1.38, "NH₃, on average": 0.11, "H₂O": 0.07}, "ωB97M-V_spin_on_the_centre": 3.78, "most_positive_proton": {"on": "O", "ωB97M-V_charge_e": 0.425, "B3LYP-D4_bond_length_Å": 0.97}, "ωB97M-V_levels_eV": {"highest filled": -8.195, "lowest empty": 0.64}, "ωB97M-V_dipole_D": 1.79, "ωB97M-V_SMD_solvation_energy_kJ_per_mol": -788.1, "B3LYP-D4_zero_point_energy_kJ_per_mol": 556.2, "symmetry_number": 4, "searched": {"relaxations by the learned potential": 880, "constitutions ranked by DFT": 11, "forms that DFT began to relax": 13}, "other_forms": [{"form": "[Fe(NH₃)₅]²⁺", "spin": "quintet", "shape": "trigonal bipyramidal", "donors": {"NH₃": 5}, "free_energy_above_it_with_no_outer_waters_kJ_per_mol": {"ωB97M-V": 7.7, "PBE0-D3(BJ)": 2.6, "r²SCAN-D4": 6.1, "LC-ωPBE-D3(BJ)": 0.6}}, {"form": "[Fe(NH₃)₅(H₂O)]²⁺", "spin": "singlet", "shape": "octahedral", "donors": {"NH₃": 5, "H₂O": 1}, "free_energy_above_it_with_no_outer_waters_kJ_per_mol": {"ωB97M-V": 52.9, "PBE0-D3(BJ)": 95.1, "r²SCAN-D4": 52.8, "LC-ωPBE-D3(BJ)": 65.4}}], "B3LYP-D4_harmonic_wavenumbers_cm⁻¹": "40 45 65 70 75 82 99 104 107 131 134 137 141 149 165 202 237 291 318 326 335 342 446 450 461 484 498 500 517 527 530 535 566 1173 1175 1178 1182 1186 1581 1587 1588 1589 1590 1590 1591 1592 1594 1594 1596 3449 3450 3451 3451 3452 3562 3563 3563 3563 3563 3564 3564 3564 3565 3566 3760 3840", "B3LYP-D4_atoms_Å": "Fe 0.000 0.000 0.000; N 0.601 -2.076 0.507; H -0.060 -2.543 1.134; H 1.515 -2.124 0.964; H 0.667 -2.663 -0.329; N 0.180 0.457 2.164; H -0.448 -0.106 2.743; H -0.039 1.435 2.369; H 1.125 0.294 2.523; N 2.111 0.580 -0.422; H 2.620 0.855 0.422; H 2.163 1.380 -1.057; H 2.657 -0.168 -0.857; N -0.333 -0.505 -2.133; H -0.003 -1.448 -2.355; H -1.322 -0.478 -2.393; H 0.152 0.126 -2.776; N -0.766 2.032 -0.458; H -1.740 2.021 -0.773; H -0.736 2.643 0.361; H -0.231 2.506 -1.190; O -2.193 -0.581 0.356; H -2.610 -0.202 1.145; H -2.380 -1.532 0.407", "its_clusters_with_outer_waters": [{"hydrogen_bonds_given_to_the_outer_waters": 7, "hydrogen_bonds_taken_from_them": 1, "ωB97M-V_charge_on_them_e": 0.23, "B3LYP-D4_bonds_to_the_centre_Å": {"NH₃": [2.217, 2.221, 2.221, 2.227, 2.241], "H₂O": [2.276]}, "ωB97M-V_chemical_potential_less_that_with_no_outer_waters_kJ_per_mol": 12.7}], "the_first_cluster's_B3LYP-D4_atoms_Å": "Fe 0.000 0.000 0.000; N 0.257 -2.137 0.547; H -0.088 -2.365 1.482; H 1.246 -2.404 0.519; H -0.247 -2.748 -0.103; N 0.153 0.430 2.174; H -0.474 -0.173 2.714; H -0.106 1.393 2.400; H 1.096 0.285 2.541; N 2.196 0.354 -0.276; H 2.586 1.053 0.360; H 2.414 0.674 -1.223; H 2.725 -0.513 -0.130; N -0.143 -0.591 -2.142; H 0.267 -1.515 -2.289; H -1.098 -0.637 -2.500; H 0.363 0.055 -2.751; N -0.423 2.108 -0.540; H -1.423 2.316 -0.543; H 0.007 2.759 0.120; H -0.066 2.350 -1.472; O -2.261 -0.194 0.169; H -2.605 0.354 0.920; H -2.548 -1.110 0.395; O -1.727 -1.088 -5.319; H -2.166 -1.608 -4.599; H -0.800 -1.371 -5.305; O -2.099 -1.449 3.279; H -2.375 -2.000 2.514; H -2.403 -1.929 4.063; O -5.282 -3.694 -4.000; H -5.636 -3.407 -4.857; H -6.028 -3.597 -3.387; O 0.495 2.293 -3.463; H -0.397 2.035 -3.798; H 0.775 3.029 -4.027; O 3.343 -2.493 0.266; H 3.967 -2.635 0.995; H 3.709 -3.009 -0.469; O -2.005 1.387 -4.204; H -1.882 0.527 -4.687; H -2.502 1.957 -4.811; O -3.593 0.198 -2.202; H -3.037 0.717 -2.823; H -3.093 0.156 -1.352; O -3.038 -2.273 -3.222; H -3.324 -1.410 -2.824; H -3.863 -2.738 -3.496; O -3.166 1.017 2.433; H -2.579 1.774 2.653; H -2.809 0.241 2.917; O -2.963 -2.750 0.928; H -2.557 -3.210 0.147; H -3.912 -2.938 0.883; O -1.630 3.311 2.875; H -0.980 3.310 3.595; H -1.123 3.570 2.090; O -1.744 -3.696 -1.295; H -2.210 -3.209 -2.025; H -1.827 -4.635 -1.514"}], "run_times": ["a search by a learned potential (OrbMol-v2, with a cheap continuum), with single points by B3LYP-D4 in C-PCM water in PySCF, 5 runs (24 to 27 atoms): 157 to 252 s each on 16 vCPUs (AMD EPYC).", "relaxation of the likeliest forms by B3LYP-D4 in C-PCM water, in PySCF, 7 runs (24 to 27 atoms): 284 to 1,390 s each on 8 vCPUs (AMD EPYC, Intel Xeon).", "a search by a learned potential (OrbMol-v2, with a cheap continuum), with single points and forces by B3LYP-D4 in C-PCM water in PySCF, 4 runs (24 to 27 atoms): 201 to 345 s each on 16 vCPUs (AMD EPYC).", "a search by a learned potential (OrbMol-v2, with a cheap continuum and a closed-shell stand-in for the centre), with single points and forces by B3LYP-D4 in C-PCM water in PySCF (27 atoms): 219 s on 16 vCPUs (Intel Xeon).", "a search by a learned potential (OrbMol-v2, with a cheap continuum), with single points by B3LYP-D4 in C-PCM water in PySCF (3 atoms): 18 s on 8 vCPUs (AMD EPYC).", "relaxation of the likeliest forms by B3LYP-D4 in C-PCM water, in PySCF (3 atoms): 17 s on 4 vCPUs (AMD EPYC).", "vibrations by B3LYP-D4 in C-PCM water, in PySCF, 2 runs (2 to 3 atoms): 5 to 7 s each on 4 vCPUs (AMD EPYC).", "def2-TZVPD single points in PySCF, in four functionals in SMD water, and in ωB97M-V also in C-PCM and a vacuum, 14 runs (2 to 24 atoms): 5 to 961 s each on 4 vCPUs (AMD EPYC).", "vibrations by B3LYP-D4 in C-PCM water, in PySCF, 5 runs (21 to 24 atoms): 468 to 916 s each on 16 vCPUs (AMD EPYC, Intel Xeon).", "a search of outer waters by a learned potential (OrbMol-v2, with a cheap continuum), 3 runs (60 atoms): 1,067 to 1,104 s each on 32 vCPUs (AMD EPYC).", "relaxation with outer waters by B3LYP-D4 in C-PCM water, in PySCF, 3 runs (60 atoms): 1,072 to 2,108 s each on 16 vCPUs (Intel Xeon).", "def2-TZVPD single points in PySCF, in three functionals in SMD water, 3 runs (60 atoms): 1,345 to 2,469 s each on 16 vCPUs (AMD EPYC, Intel Xeon).", "vibrations with outer waters by B3LYP-D4 in C-PCM water, in PySCF, 8 runs (60 atoms): 1,610 to 2,273 s each on 32 vCPUs (AMD EPYC, Intel Xeon).", "relaxation by B3LYP-D4 in C-PCM water, in PySCF (2 atoms): 17 s on 4 vCPUs (AMD EPYC)."]}